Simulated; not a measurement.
{"formula": "Ta3Ru5", "space_group": "Pbam", "property": "relaxed structure and formation energy", "method": {"name": "r²SCAN", "program": "dft", "known_error": "On alloys and other crystals with few anions or none in our tests, it missed measured formation enthalpies by 0.05 eV per atom and volumes by 1.5% on average. Its competing phases and elements may have used any of our builds. Put on one zero, their energies agreed within 0.13 meV per atom in nine of ten, but about one magnetic run in fifty ended in another state."}, "notes": ["A learned potential took the relaxation's first steps, and DFT finished it. No distortion of lower symmetry was looked for, except any that an order of spins or orbitals brings, so the crystal may be unstable against one.", "The values with spin–orbit coupling rest on a further run, with no atom moved. All the others leave it out.", "The hull is built from a list of measured and predicted phases of these elements, in the same method. Most of those were relaxed by a learned potential and then loosely by DFT, which in a few left the potential's cell as it was.", "In our tests the cohesive energies of 22 transition metals missed by 0.4 eV per atom on average, and a compound carries its elements' errors in proportion.", "The states at the Fermi level are averaged over about 0.1 eV.", "A label such as Ta1 counts that element's sites, in the structure's order.", "The formation energy is relative to bcc Ta and hcp Ru."], "values": {"formation_energy_eV_per_atom": -0.401, "energy_above_hull_meV_per_atom": 0, "cohesive_energy_eV_per_atom": 7.32, "band_gap_eV": 0.0, "states_at_fermi_level_per_eV_per_atom": 0.34, "unenhanced_sommerfeld_coefficient_mJ_per_K2_per_mol_of_atoms": 0.8, "density_g_per_cm3": 14.29, "volume_Å3_per_atom": 15.22, "magnetic_order": "none", "formation_energy_with_spin_orbit_eV_per_atom": -0.408, "band_gap_with_spin_orbit_eV": 0.0, "states_at_fermi_level_with_spin_orbit_per_eV_per_atom": 0.34, "dimensions_of_bonding": 3, "is_polar": false, "nearest_neighbours_Å": {"Ta–Ru": 2.57}, "neighbours": {"Ta1": "10 Ru (8 at 2.57 to 2.70 and 2 at 3.42 Å) and 4 Ta at 3.23 Å", "Ta2": "10 Ru at 2.60 to 2.92 Å and 3 Ta (2 at 3.23 and 1 at 3.40 Å)", "Ru1": "6 Ta (2 at 2.70 and 4 at 2.74 Å) and 8 Ru (2 at 2.85, 4 at 3.00 and 2 at 3.19 Å)", "Ru2": "6 Ta (5 at 2.57 to 2.92 and 1 at 3.42 Å) and 8 Ru at 2.72 to 3.19 Å", "Ru3": "6 Ta at 2.60 to 2.85 Å and 7 Ru at 2.90 to 3.01 Å"}, "lowest_mixture_of_other_formulas": [{"formula": "TaRu2", "space_group": "Pnma", "share_of_atoms": 0.562, "formation_energy_eV_per_atom": -0.316, "structure_is_from": "Alexandria"}, {"formula": "Ta3Ru4", "space_group": "Pnma", "share_of_atoms": 0.438, "formation_energy_eV_per_atom": -0.403, "structure_is_by_analogy": true}], "energy_above_that_mixture_meV_per_atom": -47}, "structure": {"cell": {"a": 5.407, "b": 10.481, "c": 4.298}, "sites": [["Ta", "2a", 0, 0, 0], ["Ta", "4h", 0.1507, 0.3578, 0.5], ["Ru", "2c", 0, 0.5, 0], ["Ru", "4g", 0.1276, 0.7642, 0], ["Ru", "4h", 0.1742, 0.1082, 0.5]], "relaxed_in": "r²SCAN", "before_relaxation": {"source": "a guess, made by putting other elements into another crystal's structure, and relaxing or resizing it with learned potentials", "space_group": "Pbam", "cell": {"a": 5.442, "b": 10.505, "c": 4.275}, "sites": [["Ta", "2a", 0, 0, 0], ["Ta", "4h", 0.1502, 0.3582, 0.5], ["Ru", "2c", 0, 0.5, 0], ["Ru", "4g", 0.1288, 0.7636, 0], ["Ru", "4h", 0.1727, 0.1085, 0.5]]}}, "notes_on_the_results": {"notes": ["Another structure of this formula, one from Alexandria in space group Cmmm, lies 39 meV per atom above the crystal.", "The relaxed crystal is itself among the listed phases, one built by analogy with a form of Ta₂Ru₅Ge.", "No lower state came from starting with parallel spins."]}, "run_times": {"relaxation_and_ground_state": ["The learned potential PET-MAD, first guess at the structure, which DFT may not use (16 atoms): 8 s on 4 vCPUs (AMD EPYC).", "r²SCAN single point, 2 runs (16 atoms): 18 s (140 k-points, light settings) and 47 s (48 k-points, spin-polarised) on 4 vCPUs (Intel Xeon).", "r²SCAN single point, 3 runs (16 atoms): from 12 s (378 k-points) to 36 s (140 k-points, spin-polarised, light settings) on 16 vCPUs (Intel Xeon), summing to 61 s.", "r²SCAN relaxation (16 atoms, 168 k-points, 6 steps): 16 s on 16 vCPUs (Intel Xeon).", "r²SCAN single point with band energies (16 atoms, 180 k-points, bands at 192 k-points): 23 s on 16 vCPUs (Intel Xeon).", "r²SCAN single point with density of states (16 atoms, 108 k-points, 864-point k-mesh for the density of states): 21 s on 16 vCPUs (Intel Xeon).", "r²SCAN+SOC single point with density of states (16 atoms, 108 k-points, 864-point k-mesh for the density of states): 42 s on 16 vCPUs (AMD EPYC).", "Together these used 48 vCPU-minutes."]}}